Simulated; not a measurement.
{"material": "amorphous SiO₂/largely crystalline HfO₂ with an oxide layer of 75% Y and 25% Ge", "family": "dipole layers between amorphous silica and largely crystalline hafnia", "design": {"dopant": "Y", "codopant": "Ge", "share": 25}, "added_cations_1e14_per_cm2": {"Ge": 1.81, "Y": 5.44}, "method": "Learned potentials made this structure. NEP89 quenched the two films, and PET-MAD relaxed them, and then, with every mass set to 25 u, melted the middle of the stack at 5000 K, held it at 3200 K for 4.5 ps, cooled it to 1400 K in 9 ps and then to 100 K, and relaxed it. r²SCAN at 500 eV (PAW, Γ point, dipole correction) then relaxed it for up to 12 steps, towards 0.12 eV/Å. Atoms tagged 0 stayed where the potentials put them, and those tagged 2 moved as one body. The undoped stacks' and crystalline oxides' values were calculated beforehand in the DFT code, with the same PAW files. A threshold shift is the vacuum step of a blank, which is the same stack with a layer of HfO₂, less this stack's.", "check_against_measurements": "This method missed its check: for six elements, differences between mean shifts were 0.32 V off, where 0.25 was allowed and predicting no change gives 0.44. That supports a large change's direction, and not its size. The other quantities are unchecked. No measured shift was compared for Ge. Measured with Y alone, in other stacks: −0.14 V for 0.1 nm of its oxide, and −0.22 V for 0.7 nm (Zheng et al., IEEE Transactions on Electron Devices, 2022).", "limits": "There is no silicon channel, gate metal or fixed charge, and the layer was put at the interface by hand. The potentials have no explicit long-range electrostatics. PET-MAD's energies favour large dipoles more than r²SCAN's do, so it probably exaggerates differences between layers. The slab's free faces can set its gap. The melt's height is fixed by an assumed volume for each oxide, which the added thickness mostly repeats.", "note": "This is one small glass. Its step scatters from glass to glass by 0.6 to 1.2 V, depending on the layer, so only the mean of many is a prediction. A state's shares are as the DFT code divides it among the atoms, and another division would give other shares.", "zero_of_the_shifts": "The blank only adds HfO₂ to HfO₂, which should shift nothing, yet its vacuum step lies 0.26 ± 0.05 V from that of the stack with no layer, for an unknown cause. So the zero of these shifts is unsure by about that much, and those from the blank were mostly more negative than the measured ones.", "threshold_shift_of_all_cells_V": {"mean": -0.322, "standard_error": 0.075, "cells": 128, "mean_from_the_stack_with_no_layer": -0.057}, "r2SCAN": {"vacuum_step_hafnia_less_silica_eV": -2.381, "slab_gap_eV": 3.191, "highest_filled_state_shares": {"O": 0.95, "Si": 0.03, "Hf": 0.0, "Y": 0.02, "Ge": 0.0}, "lowest_empty_state_shares": {"O": 0.47, "Si": 0.0, "Hf": 0.45, "Y": 0.01, "Ge": 0.06}, "threshold_shift_V": 1.291, "largest_force_left_eV_per_angstrom": 0.037, "dopants": {"Ge": {"effective_coordination_number": 3.88, "oxygen_bond_angstrom": 1.761, "share_of_its_oxygens_on_Si": 0.0, "share_of_its_oxygens_on_Hf": 0.88}, "Y": {"effective_coordination_number": 5.54, "oxygen_bond_angstrom": 2.298, "share_of_its_oxygens_on_Si": 0.32, "share_of_its_oxygens_on_Hf": 0.79}}, "Si_O_Si_bridges": 42, "oxygens_on_one_Si": 12, "O_O_bonds": 0}, "structure_from_the_learned_potentials": {"cell_angstrom": [10.5, 10.5, 29.0], "elements": "O O O Si O O Si Si O O O O O O Si O O Si Si O O O Si O O Si Si Si Si O O O Si Si O O O O O O O O O Si O Si O O O O O O Si Si Si O Si O Si O Si O O Si O Si Si O O O O O O O Hf Hf O O O Hf O O O Hf O Hf Hf O O O O Hf O Hf O O Hf O Hf O Hf O O Hf O Hf O O O O O O Hf O O O O Hf Hf Hf O O O O O Hf O Hf O O O Hf Hf Hf O O Hf O Hf O O O O O O Y Ge O Y O Y Ge O O O O Y Y O O O Y O O O", "tags": "010101000100110001111001111100000010100001110011001100111000000011110011212111122111122221111111211112222122122221112211222111121211211221221121111111111111111111111", "positions_angstrom": [[1.491, 1.993, 8.698], [3.486, 1.713, 10.329], [9.067, 2.102, 5.193], [7.709, 9.052, 13.058], [9.126, 8.83, 7.35], [2.77, 2.4, 15.97], [10.117, 4.784, 8.074], [3.852, 3.66, 6.362], [1.049, 8.034, 7.417], [2.866, 7.732, 10.153], [8.272, 7.332, 5.35], [5.706, 0.946, 7.92], [7.145, 1.967, 9.86], [0.309, 10.18, 8.8], [5.2, 6.271, 6.976], [8.322, 10.027, 5.155], [3.523, 3.583, 7.922], [0.512, 1.048, 9.618], [2.74, 0.868, 11.532], [2.577, 4.127, 10.28], [7.597, 7.579, 10.447], [2.605, 4.09, 5.449], [10.39, 8.672, 8.353], [4.137, 7.426, 12.446], [9.465, 6.19, 11.687], [8.334, 2.252, 10.946], [6.676, 8.911, 10.413], [9.804, 4.695, 11.205], [1.323, 4.971, 5.824], [8.034, 4.657, 5.546], [4.728, 7.453, 5.97], [4.507, 6.543, 8.424], [7.152, 0.854, 8.671], [3.943, 8.838, 6.266], [7.893, 2.648, 16.426], [4.949, 4.838, 6.272], [10.262, 4.781, 9.649], [9.481, 3.463, 7.37], [6.614, 1.457, 5.474], [8.233, 0.871, 7.452], [0.058, 4.29, 5.084], [7.412, 9.964, 9.446], [3.208, 9.822, 11.801], [4.02, 7.943, 9.064], [1.112, 4.947, 7.452], [1.286, 8.006, 5.804], [8.188, 1.712, 12.478], [1.183, 0.777, 11.082], [4.82, 10.1, 5.839], [6.773, 6.34, 7.237], [9.62, 1.728, 10.09], [10.095, 7.908, 9.751], [9.26, 3.594, 5.753], [5.319, 1.043, 6.329], [2.796, 2.907, 9.281], [9.989, 7.041, 19.201], [2.885, 8.215, 11.75], [9.29, 6.03, 7.435], [9.034, 8.709, 5.726], [0.013, 8.662, 5.076], [8.076, 6.075, 6.353], [2.578, 8.879, 5.416], [1.52, 6.485, 5.327], [8.101, 0.973, 5.829], [7.071, 7.928, 14.089], [6.193, 7.117, 18.044], [9.131, 7.595, 11.013], [1.643, 7.403, 12.33], [3.565, 8.89, 7.845], [4.25, 2.17, 5.933], [2.137, 10.086, 15.682], [8.431, 3.851, 11.174], [6.902, 5.378, 23.217], [2.398, 3.656, 19.961], [4.189, 5.615, 23.317], [4.141, 10.112, 19.464], [10.385, 10.062, 19.119], [5.58, 2.027, 13.95], [7.238, 3.939, 14.414], [4.306, 1.712, 23.357], [8.213, 0.263, 23.359], [7.451, 6.784, 18.996], [8.396, 1.304, 20.991], [8.798, 5.257, 19.515], [2.532, 0.843, 19.735], [6.971, 7.305, 22.531], [1.407, 3.571, 21.748], [5.268, 7.328, 23.75], [10.487, 3.495, 23.336], [3.225, 6.653, 15.53], [6.31, 8.751, 17.927], [2.674, 2.219, 18.121], [3.57, 8.737, 18.23], [3.053, 8.463, 16.369], [4.304, 1.034, 17.852], [0.717, 4.191, 15.842], [9.564, 9.085, 23.152], [7.331, 4.042, 20.115], [6.423, 1.48, 17.913], [0.638, 1.771, 17.701], [9.757, 1.437, 19.459], [8.03, 8.063, 23.924], [8.316, 6.188, 21.386], [9.18, 5.114, 22.911], [5.697, 1.961, 21.924], [6.94, 9.095, 15.89], [2.72, 2.121, 22.275], [4.9, 5.402, 21.502], [8.743, 9.061, 16.766], [2.335, 5.027, 22.754], [2.984, 0.004, 23.516], [8.489, 9.018, 21.442], [6.391, 3.883, 21.769], [8.626, 4.96, 17.352], [3.305, 9.463, 21.215], [2.107, 6.862, 20.085], [10.263, 6.774, 23.397], [4.179, 8.941, 22.986], [6.838, 4.457, 16.476], [7.799, 1.746, 14.466], [4.637, 3.662, 23.832], [5.497, 0.022, 23.477], [8.024, 3.302, 22.815], [2.585, 4.348, 13.951], [1.946, 5.787, 17.853], [3.387, 5.314, 19.28], [3.536, 4.007, 17.762], [9.391, 1.806, 22.694], [9.808, 3.468, 18.98], [0.212, 0.357, 23.304], [4.771, 8.998, 15.368], [9.821, 3.282, 16.868], [6.833, 0.122, 21.851], [2.753, 4.678, 15.907], [5.006, 4.945, 12.71], [2.883, 7.355, 23.212], [1.693, 0.225, 21.783], [1.114, 8.27, 17.269], [1.299, 6.832, 22.005], [5.804, 8.776, 21.584], [0.383, 1.812, 21.191], [0.041, 5.102, 21.249], [0.841, 8.801, 22.12], [6.032, 0.369, 19.766], [4.944, 4.55, 15.384], [5.086, 6.808, 14.199], [1.085, 7.134, 18.575], [6.424, 0.575, 16.076], [1.043, 2.826, 13.864], [2.743, 1.515, 13.054], [3.904, 0.835, 14.929], [5.527, 3.773, 13.832], [0.438, 4.104, 12.195], [6.009, 3.396, 17.89], [8.275, 0.814, 18.317], [6.601, 9.479, 11.952], [2.646, 5.369, 11.995], [0.127, 10.215, 16.772], [5.227, 8.656, 9.843], [9.828, 1.844, 15.104], [7.923, 10.181, 14.23], [8.491, 8.857, 19.075], [9.07, 8.67, 12.262], [4.898, 6.394, 18.641], [6.422, 6.63, 16.484]]}, "structure_after_r2SCAN": {"cell_angstrom": [10.5, 10.5, 29.0], "elements": "O O O Si O O Si Si O O O O O O Si O O Si Si O O O Si O O Si Si Si Si O O O Si Si O O O O O O O O O Si O Si O O O O O O Si Si Si O Si O Si O Si O O Si O Si Si O O O O O O O Hf Hf O O O Hf O O O Hf O Hf Hf O O O O Hf O Hf O O Hf O Hf O Hf O O Hf O Hf O O O O O O Hf O O O O Hf Hf Hf O O O O O Hf O Hf O O O Hf Hf Hf O O Hf O Hf O O O O O O Y Ge O Y O Y Ge O O O O Y Y O O O Y O O O", "tags": "010101000100110001111001111100000010100001110011001100111000000011110011212111122111122221111111211112222122122221112211222111121211211221221121111111111111111111111", "positions_angstrom": [[1.491, 1.993, 8.698], [3.559, 1.645, 10.17], [9.067, 2.102, 5.193], [7.799, 9.077, 12.88], [9.126, 8.83, 7.35], [2.821, 2.397, 15.651], [10.117, 4.784, 8.074], [3.852, 3.66, 6.362], [1.049, 8.034, 7.417], [2.79, 7.664, 10.068], [8.272, 7.332, 5.35], [5.706, 0.946, 7.92], [7.123, 1.967, 9.842], [0.328, 10.144, 8.896], [5.2, 6.271, 6.976], [8.322, 10.027, 5.155], [3.523, 3.583, 7.922], [0.52, 1.069, 9.614], [2.818, 0.865, 11.403], [2.566, 4.034, 10.271], [7.571, 7.556, 10.41], [2.605, 4.09, 5.449], [10.39, 8.672, 8.353], [4.086, 7.425, 12.281], [9.407, 6.185, 11.68], [8.354, 2.271, 10.852], [6.662, 8.896, 10.341], [9.764, 4.698, 11.186], [1.323, 4.971, 5.824], [8.034, 4.657, 5.546], [4.728, 7.453, 5.97], [4.507, 6.543, 8.424], [7.152, 0.854, 8.671], [3.943, 8.838, 6.266], [7.939, 2.656, 16.15], [4.949, 4.838, 6.272], [10.26, 4.797, 9.647], [9.481, 3.463, 7.37], [6.614, 1.457, 5.474], [8.233, 0.871, 7.452], [0.058, 4.29, 5.084], [7.41, 9.934, 9.381], [3.171, 9.796, 11.597], [3.996, 7.927, 9.045], [1.112, 4.947, 7.452], [1.286, 8.006, 5.804], [8.299, 1.648, 12.334], [1.208, 0.938, 11.103], [4.82, 10.1, 5.839], [6.773, 6.34, 7.237], [9.62, 1.767, 9.98], [10.098, 7.804, 9.677], [9.26, 3.594, 5.753], [5.319, 1.043, 6.329], [2.817, 2.864, 9.231], [10.089, 7.03, 18.811], [2.813, 8.215, 11.64], [9.29, 6.03, 7.435], [9.034, 8.709, 5.726], [0.013, 8.662, 5.076], [8.076, 6.075, 6.353], [2.578, 8.879, 5.416], [1.52, 6.485, 5.327], [8.101, 0.973, 5.829], [7.176, 7.91, 13.855], [6.245, 7.127, 17.728], [9.126, 7.56, 10.928], [1.572, 7.458, 12.271], [3.565, 8.89, 7.845], [4.25, 2.17, 5.933], [2.197, 10.119, 15.297], [8.386, 3.863, 11.11], [6.984, 5.358, 22.795], [2.473, 3.631, 19.553], [4.272, 5.595, 22.895], [4.214, 10.068, 19.022], [10.503, 10.036, 18.721], [5.698, 2.047, 13.678], [7.342, 3.963, 14.132], [4.389, 1.692, 22.934], [8.296, 0.243, 22.937], [7.532, 6.768, 18.619], [8.483, 1.277, 20.58], [8.906, 5.243, 19.113], [2.629, 0.816, 19.328], [7.054, 7.285, 22.108], [1.49, 3.551, 21.326], [5.35, 7.308, 23.328], [10.57, 3.475, 22.914], [3.298, 6.633, 15.132], [6.33, 8.765, 17.653], [2.744, 2.216, 17.744], [3.561, 8.709, 17.8], [3.062, 8.452, 15.932], [4.383, 1.017, 17.428], [0.808, 4.161, 15.506], [9.646, 9.065, 22.73], [7.43, 4.021, 19.709], [6.503, 1.506, 17.592], [0.724, 1.757, 17.344], [9.857, 1.394, 19.047], [8.113, 8.043, 23.501], [8.399, 6.168, 20.964], [9.262, 5.094, 22.488], [5.779, 1.941, 21.501], [6.981, 9.06, 15.625], [2.803, 2.101, 21.853], [4.982, 5.382, 21.08], [8.79, 9.023, 16.459], [2.418, 5.007, 22.332], [3.067, -0.016, 23.094], [8.571, 8.998, 21.02], [6.474, 3.863, 21.346], [8.722, 4.967, 16.981], [3.394, 9.44, 20.789], [2.178, 6.866, 19.669], [10.345, 6.754, 22.974], [4.262, 8.922, 22.564], [6.907, 4.482, 16.153], [7.831, 1.714, 14.27], [4.719, 3.642, 23.409], [5.58, 0.002, 23.054], [8.107, 3.282, 22.393], [2.69, 4.266, 13.643], [2.021, 5.79, 17.45], [3.445, 5.308, 18.898], [3.618, 4.018, 17.392], [9.473, 1.787, 22.271], [9.896, 3.444, 18.606], [0.294, 0.337, 22.882], [4.838, 9.0, 15.065], [9.906, 3.274, 16.513], [6.916, 0.102, 21.429], [2.827, 4.688, 15.568], [5.106, 4.972, 12.404], [2.965, 7.335, 22.79], [1.776, 0.205, 21.361], [1.121, 8.249, 16.802], [1.382, 6.812, 21.583], [5.887, 8.756, 21.161], [0.47, 1.796, 20.776], [0.119, 5.079, 20.825], [0.924, 8.781, 21.697], [6.076, 0.396, 19.383], [5.034, 4.558, 15.057], [5.203, 6.776, 13.9], [1.168, 7.157, 18.142], [6.471, 0.579, 15.764], [1.178, 2.696, 13.618], [2.961, 1.488, 12.899], [4.088, 0.836, 14.76], [5.643, 3.787, 13.504], [0.398, 4.09, 12.141], [6.05, 3.411, 17.545], [8.358, 0.787, 17.933], [6.63, 9.524, 11.854], [2.628, 5.413, 11.828], [0.155, 10.239, 16.302], [5.19, 8.637, 9.844], [9.913, 1.767, 14.893], [8.044, 10.166, 14.06], [8.615, 8.824, 18.692], [9.151, 8.728, 12.079], [4.959, 6.401, 18.316], [6.469, 6.672, 16.158]]}, "run_times": ["melt and quench of 2 cells with the learned potential PET-MAD, 64 runs (165 atoms): 2,286 to 6,324 s each on 4 vCPUs (AMD EPYC, Intel Xeon).", "r²SCAN relaxation, 128 runs (165 atoms): 93 to 1,275 s each on 16 vCPUs (AMD EPYC, Intel Xeon).", "HSE06 single point, 4 runs (165 atoms): 415 to 929 s each on 16 vCPUs (AMD EPYC, Intel Xeon)."]}